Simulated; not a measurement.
{"formula": "CoPd", "space_group": "P4/mmm", "property": "magnetocrystalline anisotropy and orbital moments", "method": {"name": "r²SCAN with spin–orbit coupling, in the projected form, by second variation, summed by tetrahedra", "program": "dft", "known_error": "On 20 ferromagnetic metals in our tests, given their measured structures and orders, it had the measured easy direction for 16 and the anisotropy constant within a factor of two for 10, but another order can reverse its sign. r²SCAN has no unique form for spins that can tilt. On 60 random magnets with small cells, in the DFT code but with smearing, older PAW data and coarser k-meshes, the spin–orbit part in its multicollinear form, which we trust less, differed from the projected form's by a median of 21%, and had the other sign for 6. In the projected form, second variation came within 10% of self-consistent runs for 56 of the 58 of those that had both."}, "notes": ["The anisotropy field is 2K/M, the magnetic hardness is √(K/μ₀M²), and the bound on the energy product is for a coercivity as large as that field.", "The anisotropy is for 0 K, and includes the dipolar energy. We haven't tested the orbital moments against measurements.", "The remaining notes are on the crystal's structure and ground state.", "r²SCAN puts the magnetic metals Cr, Fe and Co too low in energy beside many of their compounds, so one that has been made can seem unstable, most of all where that element is among its competing phases.", "r²SCAN can give a metal moments that are too large, or that the real one lacks, and can choose the wrong order."], "structure": {"cell": {"a": 2.64, "c": 3.765}, "sites": [["Co", "1a", 0, 0, 0], ["Pd", "1d", 0.5, 0.5, 0.5]], "relaxed_in": "r²SCAN", "starting_structure": "a calculated one from the Alexandria database"}, "values": {"anisotropy_constant_MJ_per_m3": 1.18, "anisotropy_energy_meV_per_magnetic_atom": 0.19, "easy_axis": "c", "direction_is_clear_of_the_k_point_error": true, "anisotropy_field_T": 2.8, "magnetic_hardness_parameter": 1.14, "bound_on_the_energy_product_kJ_per_m3": 228, "spin_magnetisation_T": 1.07, "orbital_moments_μB": {"spins along c": {"Co": 0.101, "Pd": 0.037}, "spins along a": {"Co": 0.095, "Pd": 0.031}}}, "measured": ["Measured on CoPd (phase not stated): saturation moment per atom 1.16 μB."], "ground_state": {"method": "r²SCAN", "program": "dft", "energy_above_hull_meV_per_atom": 78, "magnetic_order": "ferromagnetic"}, "notes_on_the_results": {"notes": ["Spin–orbit coupling is added to the collinear state by second variation. In r²SCAN the spin moments within atomic spheres are Co 2.19, Pd 0.38 μB. The magnetic atoms are taken to be those of Co.", "The easy axis is c. Spins at right angles to it, along a, cost 0.193 meV per magnetic atom more, so K = 1.18 MJ/m³, to within about 0.09 from the k-points and how they are summed.", "In meV per magnetic atom, the energy along a less that along c is made of +0.193 from spin–orbit coupling in second variation with smearing, +0.020 from removing the smearing and −0.021 from the dipolar fields between the atoms (without a sample's shape). Half the change in each element's spin–orbit energy is Co −0.111, Pd +0.300. That splits what two elements cause together equally between them, and would add up to the first part if second order were exact.", "Orbital moments are means over a site's atoms, projected on orthogonalised (Löwdin) atomic orbitals, in second variation, and positive where parallel to the atom's spin.", "The dipolar part is summed over the spin density of the run without spin–orbit coupling. It leaves out each atom's field on itself, taking an atom to be all the points that lie nearest to it. With touching spheres as the atoms, it would be −0.020 meV per magnetic atom, in place of −0.021.", "In its projected form, r²SCAN sees the spin density only along the direction that is being tested, so a tilt of the spins away from that direction has no exchange field.", "The finest k-mesh has 37,044 points. The directions' energies are summed on it by tetrahedra, which have no smearing but converge more slowly with the k-mesh. The density, the spin and orbital moments and the elements' shares have a Gaussian smearing of 0.1 eV. The PAW data and the cutoff, of 561 eV, are the defaults of the DFT code."]}, "run_times": {"this_property": ["r²SCAN single point (2 atoms, 1,372 k-points, spin-polarised): 16 s on 4 vCPUs (Intel Xeon).", "NumPy and SciPy, dipolar sum over the spin density: 2 s on 4 vCPUs (Intel Xeon).", "r²SCAN single point with force-theorem magnetic anisotropy, continued from the converged state, 2 runs (2 atoms, 1,372 k-points, spin-polarised): 83 s (10,976-point k-mesh for the non-self-consistent bands) and 2.3 min (37,044-point k-mesh for the non-self-consistent bands) on 4 vCPUs (Intel Xeon).", "Together these used 16 vCPU-minutes."]}}